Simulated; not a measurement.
{"formula": "CrRh12Zn3", "space_group": "P4/mmm", "property": "magnetic ground state among collinear orders", "method": {"name": "r²SCAN", "program": "dft", "known_error": "On metals of V to Ni other than oxides and halides in our tests, it told rightly whether a magnet has a net moment or is an antiferromagnet in 82 of 96, made strong magnets' net moments 14% too large on average, and gave moments to 13 of 22 that have no magnetic order. Its competing phases and elements may have used any of our builds. Put on one zero, their energies agreed within 0.13 meV per atom in nine of ten, but about one magnetic run in fifty ended in another state."}, "notes": ["The moments are spins alone, and a site's is that within a sphere whose radius is about 0.4 of its atom's shortest bond.", "r²SCAN puts the magnetic metals Cr, Fe and Co too low in energy beside many of their compounds, so one that has been made can seem unstable, most of all where that element is among its competing phases.", "Plain r²SCAN's moments in the antiferromagnetic metals that we tested were about right where the measured ones are large, but 1 to 2 μB too high where those are about 2 μB or less. Plain r²SCAN also gives moments, small or large, to many metals that have no magnetic order."], "caution": "Some of these results are doubtful; see the notes after them.", "structure": {"cell": {"a": 3.785, "c": 15.198}, "sites": [["Cr", "1a", 0, 0, 0], ["Rh", "1c", 0.5, 0.5, 0], ["Rh", "1d", 0.5, 0.5, 0.5], ["Rh", "2h", 0.5, 0.5, 0.2488], ["Rh", "4i", 0, 0.5, 0.1229], ["Rh", "4i", 0, 0.5, 0.3749], ["Zn", "1b", 0, 0, 0.5], ["Zn", "2g", 0, 0, 0.2504]], "relaxed_in": "r²SCAN", "starting_structure": "a calculated one from the Alexandria database"}, "values": {"magnetic_order": "antiferromagnetic", "kind_of_order_is_decided_in_this_method": true, "net_moment_μB_per_formula_unit": 0.0, "site_moments_μB": {"Cr": [2.56, -2.56]}, "list_of_orders": [{"order": "the ground state's order (spins opposed in all of the Cr–Cr pairs at 3.79 Å and none at 15.19 Å)", "energy_meV_per_magnetic_atom": -21}, {"order": "spins opposed in all of the Cr–Cr pairs at 3.79 Å and all at 15.19 Å", "energy_meV_per_magnetic_atom": -1.6}, {"order": "spins opposed in none of the Cr–Cr pairs at 3.79 Å and all at 15.19 Å", "energy_meV_per_magnetic_atom": -1.1}, {"order": "parallel spins", "energy_meV_per_magnetic_atom": 0}]}, "ground_state": {"method": "r²SCAN", "program": "dft", "energy_above_hull_meV_per_atom": 62}, "notes_on_the_results": {"notes": ["By their coarse meshes of k-points, the list's energies can be several meV off.", "Spins are opposed in all of the Cr–Cr pairs at 3.79 Å and in none at 5.35 Å. The spins form alternating (110) layers, 2.7 Å apart.", "This is the lowest state found from seven collinear starts. The list's distances and energies, per Cr, are from rougher runs with fewer k-points, on the structure relaxed from parallel spins. With the two compared states relaxed and with the full k-points, this state lies 12.8 meV per Cr below parallel spins. The list leaves out further states, from +127 up."]}}